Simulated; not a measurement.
{"formula": "WMoS4", "space_group": "Amm2", "property": "point defect", "of": {"defect": "Nb on Mo's site"}, "method": {"name": "HSE06 supercell at one k-point, with the atoms held where r²SCAN+rVV10 left them after a search in PBEsol, and corrected for its size", "program": "VASP 6.6.1, with our DFT code for the band gap and the permittivities, and pydefect 0.10.1 for the correction", "known_error": "Only two deep acceptors' levels were checked, which were 0.06 and 0.13 eV deeper than measured."}, "notes": ["Charges from +1 to −1 were calculated, in a supercell of 54 atoms whose images lie 9.5 Å apart. There, at one mean-value k-point, away from Γ, VASP relaxed seven defect structures with PBEsol, and then, with r²SCAN+rVV10, the best at each charge that the defect held. A relaxation stops, often at its first step in the second functional, once it is predicted to gain under 4 meV more in the first or 8 meV in the second, and that gain is counted. One that runs out of steps may have up to 50 meV left. The size correction (after Kumagai and Oba) uses a static permittivity of 5.3 to 14.0 by axis.", "Where Nb has a partly filled d or f shell, its levels are less sure, since its structures and spins are r²SCAN's, and a hybrid too can misplace such a shell.", "Only the nearest neighbours are listed, so longer bonds may be left out.", "A shallow level's depth isn't the hybrid's own, since the model takes its mass and permittivity from the study in r²SCAN.", "The remaining notes are on the crystal's structure and ground state.", "The gap in r²SCAN+rVV10 is typically 20 to 30% too narrow, by our tests."], "caution": "The crystal's structure or ground state is in some doubt; see the notes after the results.", "values": {"host_band_gap_eV": 1.53, "stable_charges": [0, -1], "transition_levels": [{"charges": "0/-1", "above_valence_band_eV": 0.1, "below_conduction_band_eV": 1.43, "kind": "shallow acceptor"}]}, "structure": {"cell": {"a": 3.179, "b": 12.642, "c": 5.488}, "sites": [["W", "2a", 0, 0, 0], ["Mo", "2b", 0.5, 0, 0.4978], ["S", "4d", 0, 0.1233, 0.3319], ["S", "4e", 0.5, 0.1231, 0.8329]], "relaxed_in": "r²SCAN+rVV10", "starting_structure": "a calculated one from the Open Quantum Materials Database"}, "ground_state": {"method": "r²SCAN+rVV10", "program": "our DFT code", "energy_above_hull_meV_per_atom": 3, "magnetic_order": "none"}, "notes_on_the_results": {"notes": ["VASP then ran HSE06 on two of the defect's structures and on the perfect cell, with the atoms held. Those are the states that were stable in r²SCAN or might become so, and the hybrid hasn't tested any other charge. The valence-band top is the perfect cell's highest level, moved by r²SCAN's step from its k-point to the true top, and the gap of 1.5 eV is HSE06's by our DFT code. These values leave out spin–orbit coupling, which narrows the ground state's gap by 0.04 eV.", "As the Fermi level rises through the gap, the defect's charge goes from 0 to −1. (0/−1) is shallow: no deeper state of its hole was found, and a hydrogen-like model with a calculated band mass of 0.76 free-electron masses binds it by roughly 0.1 eV. No positive state was found to be stable in the gap.", "Counting from the valence-band top, the study from r²SCAN+rVV10's energies, in the same gap, has (0/−1) shallow, about 0.1 eV from the valence-band top by a hydrogen-like model.", "At a charge of −1, it has 6 S at 2.46 Å, where Mo had 6 S at 2.41 Å.", "The remaining notes are on the crystal's structure and ground state.", "The crystal's relaxation moved far from the starting structure."]}, "run_times": {"this_property": ["Our DFT code, r²SCAN single point, 2 runs (6 atoms): 4 s (105 k-points) and 7 s (324 k-points) on 4 vCPUs (AMD EPYC).", "Our DFT code, r²SCAN single point with band energies, 4 runs (6 atoms): from 5 s (105 k-points, bands at 39 k-points) to 9 s (243 k-points, bands at 4 k-points) on 4 vCPUs (AMD EPYC), summing to 31 s.", "Our DFT code, HSE06 single point with band energies (6 atoms, 150 k-points, bands at 4 k-points): 50 s on 16 vCPUs (AMD EPYC).", "Our DFT code, r²SCAN DFPT Γ-point phonons, permittivity and Born charges with their ground state (6 atoms, 168 k-points, further k-points of its own for the field's response): 18 s on 16 vCPUs (AMD EPYC).", "pydefect, finite-size charge corrections, 8 runs: 2 to 3 s each on 4 vCPUs (AMD EPYC), summing to 18 s.", "Its runs, timed or not, include those on the perfect crystal, and the semilocal search for the defect's structures."]}}